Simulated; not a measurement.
{"formula": "GeO2", "space_group": "P4_2/mnm", "property": "the thermal expansion, the Grüneisen parameter, and the volume and bulk modulus when warm", "method": {"name": "quasi-harmonic phonons, starting from the crystal as relaxed in r²SCAN", "program": "The DFT code; the learned potential PET-OMAD; the learned potential PET-MAD; the learned potential PET-OMat", "settings": {"functional": "r2SCAN", "axes": false}, "run_in": "r²SCAN", "by_quantity": ["bulk modulus: r²SCAN, Reuss's bound at 300 K", "Grüneisen parameter: r²SCAN, quasi-harmonic to first order, at 300 K", "heat capacity: r²SCAN, quasi-harmonic to first order, at constant pressure, with the electrons' part, if any, at 300 K", "linear thermal expansion: r²SCAN, quasi-harmonic to first order, at 300 K; a mean over directions", "mean linear thermal expansion: r²SCAN, quasi-harmonic to first order; a mean over directions"], "in_general": "Phonons at a few wavevectors are calculated with the crystal pulled and pushed, after relaxing it in the chosen functional. Grüneisen's relation gives the expansion, at the volume of 0 K. Further anharmonicity and magnetic disorder are left out. For 50 simple crystals at 300 K, PBEsol and r²SCAN were typically 5–10% off measurement, and one time in ten a quarter off (Adachi, 2009; Corruccini and Gniewek, 1961; others). The DFT code gives the forces and stresses. Our own scripts take the compliance and the phonons by finite differences, and sum over the modes. Learned potentials, on structures that they relaxed, usually guide the choice of wavevectors and swelling.", "caveats": ["Learned potentials only chose its wavevectors and screened its stability.", "This first-order formula was chosen here over the full quasi-harmonic one because it matched measured expansions better, and this crystal may have been among those compared."]}, "caution": "Some of these results are doubtful; see the notes after them.", "values": {"mean_linear_thermal_expansion_at_300_K_by_r²SCAN_in_10⁻⁶/K": 5.3, "mean_linear_thermal_expansion_from_300_to_1000_K_by_r²SCAN_in_10⁻⁶/K": 7.0, "mean_Grüneisen_parameter_at_300_K_by_r²SCAN": 1.24, "thermal_pressure_coefficient_at_300_K_by_r²SCAN_in_MPa/K": 3.72, "Reuss_bulk_modulus_at_300_K_by_r²SCAN_in_GPa": "231.3 (and 244.4 at 0 K without vibrations)", "heat_capacity_at_constant_pressure_at_300_K_by_r²SCAN_in_J/(K·mol_of_atoms)": 17.1, "volume_at_300_K_with_vibrations_by_r²SCAN_in_Å³_per_atom": "9.4 (and 9.31 without them)", "mean_linear_thermal_expansion_at_300_K_in_the_full_quasi-harmonic_approximation_by_r²SCAN_in_10⁻⁶/K": 5.4, "share_of_the_positive_part_of_the_expansion_at_300_K_that_modes_with_a_negative_Grüneisen_parameter_cancel_by_r²SCAN_in_%": 1}, "structure": {"cell": {"a": 4.411, "c": 2.87}, "sites": [["Ge", "2a", 0, 0, 0], ["O", "4f", 0.306, 0.306, 0]], "relaxed_in": "r²SCAN", "starting_structure": "a measured one from the Crystallography Open Database"}, "notes_on_the_results": {"notes": ["Thermal expansion, quasi-harmonic to first order, in the DFT code with r²SCAN. The phonons are frozen waves at 2 special wavevectors, in supercells of up to 24 atoms, with the crystal pulled and pushed by up to 0.8%. The wavevectors were chosen by the learned potentials PET-OMAD and PET-MAD, which give 6.1 and 5.8 × 10⁻⁶/K for the mean coefficient, on structures that the potentials relaxed and DFT didn't. In our tests such a set typically missed a denser one's mean coefficient by 1%, and one time in ten by 4%.", "At 300 K the mean linear coefficient is 5.3 × 10⁻⁶/K. The mean coefficient is 1.4 at 100 K, 3.7 at 200 K, 6.2 at 400 K, 6.7 at 500 K, 7.3 at 700 K, 7.6 at 1000 K and 7.8 at 1300 K, and averages 7.0 from 300 to 1000 K. The modes and the stiffness are kept as at 0 K, so a real crystal's coefficient usually rises further when hot.", "At 300 K the coefficient is the mean Grüneisen parameter, 1.24, times the heat capacity, 3.01 J/(K cm³), over three times the bulk modulus, 234.3 GPa by Reuss's bound, all at the volume that zero-point motion gives at 0 K. The first two multiply to the thermal pressure coefficient, by which the pressure rises at fixed volume: 3.72 MPa/K. The full quasi-harmonic approximation, which lets the crystal soften as it swells and here, as a simplification, takes each frequency as a straight line in the strain, gives 5.4 × 10⁻⁶/K, and in insulators tends to overshoot.", "The lowest third of the modes, at 217 cm⁻¹ on average and with 68% of their kinetic energy on Ge, have a Grüneisen parameter of 1.25, and add 2.4 × 10⁻⁶/K to the mean coefficient. For the middle third (433 cm⁻¹, 73% on O) those are 1.10 and 1.6, and for the highest (697 cm⁻¹, 95% on O) 1.42 and 1.3. In our test, a finer set of wavevectors typically moved such a parameter by under 0.1, but by up to 0.4, and a frequency by up to 6%. Modes with a negative Grüneisen parameter cancel under 1% of what the rest adds.", "Zero-point motion changes the static crystal's volume by +0.79%, and warming to 300 K by a further +0.23%, which makes 9.40 Å³ per atom. That takes the bulk modulus from the static crystal's 244.4 GPa to 231.3. The heat capacity at 300 K is 17.0 J/(K·mol of atoms) at constant volume, and 17.1 at constant pressure.", "The calculated modes' frequencies follow, in cm⁻¹ at the volume of 0 K, with each one's Grüneisen parameter under an even pressure in brackets. At q = (1/4, 1/4, 0), which stands for 50.0% of the zone: 91 (0.42), 123 (1.08), 193 (0.80), 218 (2.42), 235 (−0.20), 275 (1.51), 319 (1.64), 359 (1.68), 433 (1.17), 446 (1.41), 495 (1.20), 522 (1.31), 553 (1.25), 618 (1.29), 648 (1.58), 666 (1.38), 817 (1.45), 843 (1.54). At q = (1/4, 1/4, 1/2), which stands for 50.0% of the zone: 190 (0.32), 195 (0.51), 198 (3.04), 236 (3.21), 331 (0.34), 337 (0.51), 342 (0.53), 348 (0.70), 418 (0.74), 429 (1.15), 513 (1.94), 572 (2.55), 605 (0.98), 650 (1.00), 677 (0.95), 696 (1.31), 783 (1.53), 792 (1.44). Here q is in the reciprocal axes of the conventional cell.", "In DFT the crystal is stable at the wavevectors that were calculated, near the volume that zero-point motion gives it, and hasn't been tested elsewhere. It is stable throughout the zone in the learned potentials PET-OMAD, PET-MAD and PET-OMat, on structures that the potentials relaxed and DFT didn't. Left out are defects, melting and other changes of phase, and any anharmonicity beyond the modes' shift with strain."], "on_the_method": {"caveats": ["The wavevectors were chosen by the learned potentials PET-OMAD and PET-MAD, which give 6.1 and 5.8 × 10⁻⁶/K for the mean coefficient, on structures that the potentials relaxed and DFT didn't. In our tests such a set typically missed a denser one's mean coefficient by 1%, and one time in ten by 4%.", "For the middle third (433 cm⁻¹, 73% on O) those are 1.10 and 1.6, and for the highest (697 cm⁻¹, 95% on O) 1.42 and 1.3. In our test, a finer set of wavevectors typically moved such a parameter by under 0.1, but by up to 0.4, and a frequency by up to 6%."]}}, "run_times": {"this_calculation": ["The learned potential PET-OMAD, relaxation, and quasi-harmonic phonons in supercells (6-atom unit cell): 43 s on 4 vCPUs (AMD EPYC).", "The learned potential PET-MAD, relaxation, and quasi-harmonic phonons in supercells (6-atom unit cell): 58 s on 4 vCPUs (AMD EPYC).", "The learned potential PET-OMat, relaxation, and quasi-harmonic phonons in supercells (6-atom unit cell): 41 s on 4 vCPUs (AMD EPYC).", "r²SCAN single point, 10 runs (6 atoms, 384 k-points): 3 to 8 s each on 4 vCPUs, summing to 50 s.", "r²SCAN single point, 12 runs (24 atoms): from 8 s to 23 s (both of those: 80 k-points) on 16 vCPUs, summing to 3.0 min.", "Together these used 60 vCPU-minutes."]}}